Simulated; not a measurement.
{"property": "binding energies and charge levels of a defect pair", "host": "bulk 2H-MoS₂", "formula": "MoS2", "space_group": "P6_3/mmc", "defect": "C on a site of S next to Ta on a site of Mo", "symbol": "C_S–Ta_Mo", "method": "The defects' values and the gaps are calculated by DFT, and not measured. The main ones are the hybrid HSE06's, with r²SCAN's beside them where those were obtained. The program is the DFT code (and for some runs version 0.2.0), a plane-wave PAW code, at 420 eV, with one mean-value k-point in each supercell. In every functional the cell is held at the measured lattice, and the host's sites and the distances between them are r²SCAN's. At each charge r²SCAN relaxed many starts in the small cell (sites, bonds made or broken, spins and random moves), and the best of those in the main cell. HSE06 then relaxed the best few at the charges that might be stable, with further starts where a carrier might settle on one atom. Charged cells have Kumagai and Oba's correction (Phys. Rev. B 89, 195205), by our own code, with the static permittivity. Band edges are the perfect crystal's in the same functional, a hybrid's from a coarse mesh plus r²SCAN's change to a fine one, and they aren't shifted to the measured gap. As a check of the size, r²SCAN's lowest structures were relaxed again in the large cell. There is no spin–orbit coupling, dispersion term or vibrational energy. Each run's spin is collinear and fixed. Open shells with no net spin were tried only on dangling bonds in a covalent crystal, or where some moments had turned over by themselves. Holes on separate anions were mostly tried only with parallel spins, so their net spin is undecided.", "known_error": "Against 60 measured levels of pairs, most of them in Si and none a deep one in an oxide, this method's HSE06 missed by 0.09 eV on average and by at most 0.42, so close levels or spins may be in the wrong order, and 14 of the 60 came out metastable or at or beyond a band's edge. Against 18 measured binding energies HSE06 missed by 0.21 eV on average and by at most 0.74, nearly always binding too strongly. Other functionals' values weren't checked against measurements. Levels in wide-gap oxides and nitrides are probably less sure, since they move with the share of exact exchange. The large cell moved about 95% of r²SCAN's levels and bindings by 0.09 eV or less, though it tends to move a layered host's further. Searching 61 defects again, with three times the random moves, found a lower state in HSE06 for 5 of them, by 0.2 to 0.5 eV, and at 7 of 183 stable charges.", "definitions": "The two parts are nearest neighbours of their kinds of site, and an interstitial lies beside its partner or on an atom beside it. A binding energy is the separate parts' energy less the pair's, so it's positive where they attract. At a fixed charge the parts share it in the cheapest way that their counted states allow, which may leave a hole (h⁺) or an electron (e⁻) to the crystal. At a given Fermi level each has its own stable charge, and electrons come and go at that level. A neutral defect is the lowest of its neutral state and its charged ones with their carriers given to the crystal, at the band's edge or self-trapped. Each charge has the lowest sites, shape and spin that were found for it, so a level may join states on unlike sites. Levels are thermodynamic. Stable charges, structures and unlabelled values are HSE06's. A level at or just beyond an edge is of a localised state, and may lie inside the real gap, above all where HSE06's is too narrow. Another functional's values are for the same charges, from its own valence band, and may lie outside its own gap. They're left out where no such state was obtained in it, or its lowest isn't counted. A state isn't counted if a carrier has over 30% of its weight spread on the far half of the atoms, so shallow, hydrogen-like levels are missing, and such a donor or acceptor shows as charged across the gap. Nor is one in which the host breaks down at an extreme charge, by joining its anions with more holes than the parts bring or by further atoms leaving their sites, though most that have a milder charge's shape do count, as do most pairs with v_O at +2. Such states weren't searched in full. A state's energy is its cell's less the perfect cell's, with its electrons exchanged at the valence band's top and no reservoir for its atoms. Its nearest atoms are in Å from its middle. An atom's moment is the spin in its share of the cell, which can be a neighbour's dangling bond's. A small v is a vacancy.", "notes_with_values_in_HSE06_unless_they_name_another_method": ["Some of these results are doubtful; see the notes after them."], "band_gap_eV": {"HSE06": 1.44, "r2SCAN": 1.0}, "binding_energies": {"at_fixed_charge": [{"reaction": "C_S(0) + Ta_Mo(-1) → C_S–Ta_Mo(-1)", "binding_eV": {"HSE06": -0.18, "r2SCAN": -0.17, "r2SCAN_in_the_large_cell": -0.16}}, {"reaction": "C_S(-1) + Ta_Mo(-1) → C_S–Ta_Mo(-2)", "binding_eV": {"HSE06": -0.74, "r2SCAN": -0.68, "r2SCAN_in_the_large_cell": -0.62}}], "by_fermi_level_in_HSE06": [{"fermi_level": "the valence band's top", "reaction": "C_S(0) + Ta_Mo(-1) → C_S–Ta_Mo(-1)", "binding_eV": {"HSE06": -0.18}}, {"fermi_level": "mid-gap", "reaction": "C_S(-1) + Ta_Mo(-1) → C_S–Ta_Mo(-1) + e⁻", "binding_eV": {"HSE06": -0.27}}, {"fermi_level": "the conduction band's bottom", "reaction": "C_S(-2) + Ta_Mo(-1) → C_S–Ta_Mo(-2) + e⁻", "binding_eV": {"HSE06": -0.77}}], "between_neutral_defects_in_HSE06": {"binding_eV": {"HSE06": -0.18}, "with_their_carriers_in_the_crystal": ["C_S–Ta_Mo(-1)", "Ta_Mo(-1)"]}}, "stable_charges_in_HSE06": [-1, -2], "charge_transition_levels": [{"transition": "(-1/-2)", "above_valence_band_eV": {"HSE06": 1.19, "r2SCAN": 0.89, "r2SCAN_in_the_large_cell": 0.83}, "below_conduction_band_in_HSE06_eV": 0.24}], "parts_alone": {"C_S": {"stable_charges_in_HSE06": [0, -1, -2], "charge_transition_levels": [{"transition": "(0/-1)", "above_valence_band_eV": {"HSE06": 0.63, "r2SCAN": 0.38, "r2SCAN_in_the_large_cell": 0.37}, "below_conduction_band_in_HSE06_eV": 0.8}, {"transition": "(-1/-2)", "above_valence_band_eV": {"HSE06": 1.41, "r2SCAN": 1.06, "r2SCAN_in_the_large_cell": 1.03}, "below_conduction_band_in_HSE06_eV": 0.03}]}, "Ta_Mo": {"stable_charges_in_HSE06": [-1], "charge_transition_levels": []}}, "states": [{"method": "HSE06", "charge": -1, "stable_for_fermi_levels_eV": [0.0, 1.19], "net_spin_μB": 0, "structure": "One C lies 0.74 Å from a 3-fold site of S, with 2 Mo at 2.01 Å, 1 Ta at 2.07 Å and 1 S at 2.46 Å. One Ta lies on a 6-fold site of Mo, with 1 C at 2.07 Å and 5 S at 2.43 to 2.48 Å. Those two atoms are 2.07 Å apart.", "energy_eV": {"HSE06": -4319.765}, "of_which_Kumagai_Oba_correction_eV": 0.186, "nearest_atoms": ["C 0.82 -0.47 -0.42", "Ta -0.82 0.47 0.42", "Mo 2.38 0.44 0.43", "Mo 0.81 -2.29 0.43", "S -2.45 -0.48 1.95", "S -2.40 -0.47 -1.16", "S -0.79 2.31 -1.16", "S -0.81 2.37 1.95", "S 0.81 -0.47 2.03", "Mo -4.00 0.45 0.38", "Mo -2.40 3.23 0.38", "S 3.93 -0.47 -1.14", "S 2.37 -3.18 -1.14", "Mo -2.41 -2.30 0.39", "Mo 0.79 3.24 0.38", "S -0.79 -3.15 -1.13", "S 2.33 2.26 -1.13"], "next_state_found": {"method": "HSE06", "higher_by_eV": {"HSE06": 0.72}, "net_spin_μB": 2, "structure": "One C lies 0.59 Å from a 3-fold site of S, with 2 Mo at 2.00 to 2.01 Å and 1 Ta at 2.18 Å. One Ta lies on a 6-fold site of Mo, with 1 C at 2.18 Å, 5 S at 2.43 to 2.46 Å and 2 Mo at 3.13 Å. Those two atoms are 2.18 Å apart. Its largest moments, in μB, are 0.70 on C, 0.22 on Mo, 0.21 on Mo and 0.17 on Ta."}}, {"method": "HSE06", "charge": -2, "stable_for_fermi_levels_eV": [1.19, 1.44], "net_spin_μB": 1, "structure": "One C lies 0.57 Å from a 3-fold site of S, with 2 Mo at 2.03 Å and 1 Ta at 2.09 Å. One Ta lies on a 6-fold site of Mo, with 1 C at 2.09 Å, 5 S at 2.44 to 2.46 Å and 2 Mo at 3.11 Å. Those two atoms are 2.09 Å apart. Its largest moments, in μB, are 0.54 on C.", "energy_eV": {"HSE06": -4318.571}, "of_which_Kumagai_Oba_correction_eV": 0.662, "nearest_atoms": ["C 0.79 -0.46 -0.50", "Ta -0.79 0.46 0.50", "Mo 2.31 0.44 0.51", "Mo 0.78 -2.22 0.51", "S -2.42 -0.45 -1.08", "S -0.82 2.32 -1.08", "S -2.46 -0.45 2.03", "S -0.84 2.36 2.03", "S 0.79 -0.45 2.16", "S 3.89 -0.45 -1.06", "S 2.33 -3.15 -1.06", "S -0.81 -3.13 -1.05", "S 2.31 2.27 -1.05", "Mo -2.43 -2.28 0.47", "Mo 0.75 3.25 0.47", "Mo -2.43 3.24 0.46", "Mo -4.03 0.48 0.47"]}, {"method": "HSE06", "charge": -3, "stable_for_fermi_levels_eV": null, "net_spin_μB": 0, "structure": "One C lies 0.53 Å from a 3-fold site of S, with 2 Mo at 1.99 Å and 1 Ta at 2.09 Å. One Ta lies on a 6-fold site of Mo, with 1 C at 2.09 Å, 5 S at 2.44 to 2.47 Å and 2 Mo at 3.03 Å. Those two atoms are 2.09 Å apart.", "energy_eV": {"HSE06": -4316.676}, "of_which_Kumagai_Oba_correction_eV": 1.363}], "search": {"charges_tried": [-5, -4, -3, -2, -1, 0, 1], "r2SCAN_relaxations_in_the_small_cell": 283, "r2SCAN_relaxations_in_the_main_cell": 12, "HSE06_relaxations": 6}, "host_crystal": {"lattice": "measured (Physical Review B 65, 0921051, 2002), with the atoms relaxed in r²SCAN", "primitive_cell_Å": ["3.1690 0.0000 0.0000", "-1.5845 2.7444 0.0000", "0.0000 0.0000 12.3240"], "atoms_Å": ["Mo 0.0000 1.8296 3.0810", "Mo 1.5845 0.9148 9.2430", "S 0.0000 1.8296 7.6898", "S 1.5845 0.9148 4.6342", "S 1.5845 0.9148 1.5278", "S 0.0000 1.8296 10.7962"], "static_permittivity_in_r2SCAN_xx_yy_zz": [14.9, 14.9, 6.0], "supercells": {"small": {"atoms": 72, "nearest_image_Å": 11}, "main": {"atoms": 120, "nearest_image_Å": 12.7, "matrix": [[4, 0, 0], [0, -1, -1], [3, 5, 0]], "k_point": [0.23, 0.27, 0.25]}, "large": {"atoms": 240, "nearest_image_Å": 17.6}}}, "notes_on_the_results": {"notes_with_values_in_HSE06_unless_they_name_another_method": ["Ta_Mo(0) has a state whose carrier is too diffuse for this cell (32% of it is on the far half of the atoms), which isn't counted. As the cell gives it, it would be stable by up to 0.09 eV, so a level near that band may be missing."]}, "run_times": ["search of many r²SCAN relaxations, four at a time, in the small cell, 11 runs (72 atoms): 702 to 1,987 s each on 16 vCPUs (AMD EPYC).", "r²SCAN relaxation, in the main cell, 19 runs: 60 to 188 s each on 8 vCPUs (AMD EPYC, Intel Xeon).", "HSE06 band edges, in the primitive cell (6 atoms): 14 s on 32 vCPUs (AMD EPYC).", "r²SCAN band edges, in the primitive cell, 2 runs (6 atoms): 10 s each on 32 vCPUs (AMD EPYC).", "HSE06 relaxation, in the main cell, 7 runs: 6 to 13 s each on one H100.", "r²SCAN relaxation, in the large cell: 50 s on 32 vCPUs (AMD EPYC).", "r²SCAN relaxation, in the large cell, 3 runs: 6 to 8 s each on one H100."]}